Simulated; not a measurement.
{"formula": "K2ZnSi2O6", "space_group": "C222_1", "property": "refractive index and optical absorption", "method": {"name": "r²SCAN by independent particles, moved to HSE06's gap, without excitons, local fields, phonons or spin–orbit coupling", "program": "dft", "known_error": "In our tests on 54 crystals with direct gaps over 1.2 eV, it missed the refractive index measured below the gap by 3% on average, while Abbe numbers were about a quarter too high, and absorption near the edge was often only half the measured."}, "notes": ["The remaining notes are on the crystal's structure and ground state.", "The gap in r²SCAN is typically 20 to 30% too narrow, by our tests."], "values": {"refractive_index_at_long_wavelengths": 1.58, "electronic_permittivity": 2.5, "refractive_index_at_589_nm": 1.59, "refractive_index_at_589_nm_by_polarisation": {"along a": 1.59, "along b": 1.6, "along c": 1.59}, "birefringence_at_long_wavelengths": 0.007, "birefringence_at_589_nm": 0.006, "abbe_number": 68, "onset_of_direct_absorption_at_1_per_μm_eV": 5.98, "onset_above_band_gap_eV": 0.08, "onset_of_direct_absorption_at_10_per_μm_eV": 7.39, "direct_absorption_at_589_nm_per_μm": 0, "efficiency_of_an_ideal_solar_cell_0.5_μm_thick_by_direct_absorption_percent": 0.0}, "structure": {"cell": {"a": 6.297, "b": 9.543, "c": 10.438}, "sites": [["K", "8c", 0.1089, 0.1736, 0.4248], ["Zn", "4b", 0, 0.8057, 0.25], ["Si", "8c", 0.1528, 0.4835, 0.637], ["O", "4a", 0.4844, 0, 0], ["O", "4b", 0, 0.451, 0.25], ["O", "8c", 0.1385, 0.0794, 0.8765], ["O", "8c", 0.2006, 0.3208, 0.6644]], "relaxed_in": "r²SCAN", "starting_structure": "a measured one from the Crystallography Open Database"}, "ground_state": {"method": "r²SCAN", "program": "dft", "energy_above_hull_meV_per_atom": 0, "magnetic_order": "none"}, "notes_on_the_results": {"notes": ["Every transition is moved up by 1.19 eV, which makes the least direct gap 5.91 eV, as in HSE06. That is also its band gap, to within 0.02 eV.", "The transition across r²SCAN's least direct gap, at Γ, is allowed: its Kane energy 2|p|²/m is 1.13 eV, as a mean over polarisations (0.00 along a, 0.00 along b and 3.4 along c).", "Some polarisation reaches 1 per μm at 5.92 eV, and at 6.29 eV all of them do, a spread of 0.36 eV. By axis, it is first reached at 6.29 eV along a, 6.03 eV along b and 5.92 eV along c.", "Up to 13 eV, the mean ε₂, smoothed, has peaks of 0.89 at 8.2 eV and 2.5 at 10.9 eV.", "The onsets share the error of HSE06's gap. In our tests on crystals other than halides to which it gave 4 to 6 eV, HSE06 missed 14 measured band gaps by 0.4 eV on average, nearly always too narrow, and 28 edges of absorption by as much, either way."]}, "run_times": {"this_property": ["HSE06 single point with band energies (22 atoms, 18 k-points, bands at 4 k-points): 46 s on 16 vCPUs (Intel Xeon).", "r²SCAN single point with independent-particle optics, 2 runs (22 atoms, 75 k-points): 35 s (1 k-point for the optics, 43 empty bands) and 8.1 min (67 empty bands) on 4 vCPUs (AMD EPYC).", "Together these used 47 vCPU-minutes."]}}